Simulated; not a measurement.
{"pair": "Ga–Tc", "atomic_numbers": [31, 43], "series": ["Short-range repulsion between Ga and another atom", "Short-range repulsion between Tc and another atom"], "about": "The energy of two neutral atoms as they're pushed together, over that of the separate atoms in the same method. It sets how an ion scatters and slows in plasma etching, sputtering and implantation. Each value is that of the lowest electronic state found with the nuclei at rest. A real collision can be too fast to stay in that state, and can eject electrons, and in a solid the neighbours change the last few eV.", "method": "All-electron calculations in PySCF, spin-unrestricted, with scalar relativity (spin-free X2C), Gaussian nuclei, density fitting and no spin–orbit coupling. The basis is Dyall's uncontracted all-electron triple-zeta one, to which we added even-tempered diffuse functions, and d and f functions in its gaps. It has no counterpoise correction. Of the functionals, r²SCAN is the main one, and only ωB97M-V has a term for dispersion.", "search": "At each distance r²SCAN searched the spins and the numbers of filled σ, π, δ and φ orbitals, in the like double-zeta basis, with real orbitals and the symmetry C2v. It moved one electron at a time, tried the neighbouring distances' configurations and orbitals, and tried opposite spins on the two atoms. The other methods ranked up to twelve of its configurations within 2 eV of its lowest, in that basis. Its own lowest few and each of theirs were then run in the triple-zeta basis, where each method gives its lowest. They all start from r²SCAN's orbitals, so they can miss a state that it puts higher or lacks, as where Hartree–Fock would part the two spins further, or slide into another of the same symmetry. No solution's stability was tested, so one may be a saddle point, and too high. For each free atom, up to eight within 2 eV were run in every method. A d-block atom was also run from every high-spin filling of its s and d orbitals, and of their hybrids. Under about 100 eV, Hartree–Fock then made a like search of its own for the pair, and gives the lower of its two results. MP2 and CCSD(T) weren't run on that search's states. Since r²SCAN doesn't keep Tc's d⁵s², every method, with MP2 and CCSD(T), was also run under about 15 eV from the free atoms' Hartree–Fock orbitals, with Tc in that state and any spins opposed, and gives its lowest result.", "correlated_methods": "CCSD(T) is unrestricted MP2 in the triple-zeta basis, plus the difference between CCSD(T) and MP2 in the double-zeta one, without its highest empty orbitals. For the pair it's the lowest over the configurations that are lowest in r²SCAN, ωB97M-V or MP2. A run with an amplitude over 0.6 has broken down, and isn't counted, for the pair or for an atom. CCSD(T) also needs the same Hartree–Fock determinant in both bases. So under 100 eV it isn't given where a jump in the difference between their MP2 correlation energies suggests otherwise, as at about 0.2% of points. MP2 and CCSD(T) correlate the outer 36 of the 74 electrons, and are given only at distances where a gap still lies between those and the rest. In MP2 tests of four heavy pairs that freeze shallow shells, that raised the repulsion by up to 4% at 20 to 110 eV, and by up to 16% at a few eV.", "formulas": "ZBL, Kr–C and Molière aren't calculations of this pair. They're the general screened Coulomb formulas that simulators of sputtering and implantation use, with the last two on Firsov's screening length, as in SDTrimSP's manual (Mutzke et al., report IPP 2019-02).", "numerical_checks": "A sample of 89 pairs was searched again, about twice as widely. Atoms with open d shells are the hardest to search, and there is one such atom in 39 of those pairs, and two in 14. Of the sample's 1845 distances, the second search was over 0.05 eV lower at 5 (at worst by 0.08 eV, for Mg–La at 2.2 Å, or 4% of its energy of 2.11 eV), and the first at 4 (at worst by 0.12 eV, for Br–Zr at 2 Å, or 7.1% of its energy of -1.67 eV). At 24 test geometries of 12 pairs, a much finer grid, exact integrals on the same density, and dropping fewer nearly dependent functions each moved r²SCAN's repulsion by at most 0.004 eV, and at most 0.7%.", "lab_check": "This sort of pair hasn't been checked against measurements, which we have only for pairs of noble gases. Pairs of noble gases missed our check against 26 curves of 14 pairs, which were fitted to the scattering of fast beams between 1954 and 1974, and mostly come from one review (Leonas, Sov. Phys. Usp. 15, 266 (1973)). At the middles of those curves, from 0.4 to 78 eV, r²SCAN's closest approach is off by a mean 5.4% (the mark was 5%, the signed mean is +3.7% and the worst 13%), CCSD(T)'s by 5.4% and the ZBL formula's by 9.7%. In its changes between pairs, of a mean 0.61 Å, r²SCAN is off by 21% (the mark was a third), with the right sign in 219 of the 222 over 0.1 Å.", "doubts": ["Some of these results are doubtful; see the notes after them."], "free_atoms_in_r²SCAN": {"Ga": {"spin": 1, "highest_filled_level_eV": -3.18}, "Tc": {"spin": 5, "highest_filled_level_eV": -3.62}}, "energies_eV": [{"distance_Å": 0.3, "r²SCAN": 8435.9, "LDA": 8416.0, "PBE0": 8431.2, "ωB97M-V": 8435.9, "Hartree–Fock": 8443.8, "MP2": 8440.6, "CCSD(T)": 8441.1, "ZBL": 8561.8, "Kr–C": 8331.4, "Molière": 8734.3}, {"distance_Å": 0.35, "r²SCAN": 5671.8, "LDA": 5655.0, "PBE0": 5668.5, "ωB97M-V": 5672.2, "Hartree–Fock": 5681.2, "MP2": 5675.9, "CCSD(T)": 5676.6, "ZBL": 5763.5, "Kr–C": 5619.0, "Molière": 6147.1}, {"distance_Å": 0.4, "r²SCAN": 3923.2, "LDA": 3909.5, "PBE0": 3920.4, "ωB97M-V": 3923.8, "Hartree–Fock": 3929.7, "MP2": 3927.2, "CCSD(T)": 3927.3, "ZBL": 4013.9, "Kr–C": 3910.8, "Molière": 4464.3}, {"distance_Å": 0.45, "r²SCAN": 2816.1, "LDA": 2804.5, "PBE0": 2814.1, "ωB97M-V": 2817.0, "Hartree–Fock": 2822.6, "MP2": 2819.1, "CCSD(T)": 2819.5, "ZBL": 2872.7, "Kr–C": 2791.7, "Molière": 3316.0}, {"distance_Å": 0.5, "r²SCAN": 2071.0, "LDA": 2061.1, "PBE0": 2070.1, "ωB97M-V": 2072.2, "Hartree–Fock": 2081.1, "MP2": 2073.8, "CCSD(T)": 2075.3, "ZBL": 2102.1, "Kr–C": 2035.2, "Molière": 2504.2}, {"distance_Å": 0.6, "r²SCAN": 1085.6, "LDA": 1079.3, "PBE0": 1084.9, "ωB97M-V": 1086.4, "Hartree–Fock": 1090.1, "MP2": 1086.2, "CCSD(T)": 1086.9, "ZBL": 1185.9, "Kr–C": 1137.9, "Molière": 1479.1}, {"distance_Å": 0.7, "r²SCAN": 603.7, "LDA": 599.0, "PBE0": 603.4, "ωB97M-V": 604.4, "Hartree–Fock": 607.8, "MP2": 603.9, "CCSD(T)": 604.7, "ZBL": 705.0, "Kr–C": 670.4, "Molière": 902.2}, {"distance_Å": 0.8, "r²SCAN": 358.7, "LDA": 354.9, "PBE0": 358.7, "ωB97M-V": 359.4, "Hartree–Fock": 363.4, "MP2": 358.7, "CCSD(T)": 359.8, "ZBL": 435.7, "Kr–C": 410.7, "Molière": 562.6}, {"distance_Å": 0.9, "r²SCAN": 222.9, "LDA": 219.4, "PBE0": 223.0, "ωB97M-V": 223.5, "Hartree–Fock": 228.4, "MP2": 222.7, "CCSD(T)": 224.1, "ZBL": 277.6, "Kr–C": 259.0, "Molière": 356.5}, {"distance_Å": 1.0, "r²SCAN": 141.3, "LDA": 137.9, "PBE0": 141.4, "ωB97M-V": 141.8, "Hartree–Fock": 147.4, "MP2": 140.8, "CCSD(T)": 142.5, "ZBL": 181.3, "Kr–C": 166.9, "Molière": 228.8}, {"distance_Å": 1.1, "r²SCAN": 90.1, "LDA": 87.0, "PBE0": 90.3, "ωB97M-V": 90.5, "Hartree–Fock": 96.4, "MP2": 89.52, "CCSD(T)": 91.22, "ZBL": 121.0, "Kr–C": 109.4, "Molière": 148.4}, {"distance_Å": 1.2, "r²SCAN": 57.83, "LDA": 54.94, "PBE0": 58.02, "ωB97M-V": 58.11, "Hartree–Fock": 63.98, "MP2": 57.2, "CCSD(T)": 58.77, "ZBL": 82.27, "Kr–C": 72.65, "Molière": 97.0}, {"distance_Å": 1.3, "r²SCAN": 37.19, "LDA": 34.77, "PBE0": 37.64, "ωB97M-V": 37.63, "Hartree–Fock": 43.04, "MP2": 36.83, "CCSD(T)": 38.18, "ZBL": 56.93, "Kr–C": 48.72, "Molière": 63.86}, {"distance_Å": 1.4, "r²SCAN": 23.37, "LDA": 21.4, "PBE0": 23.77, "ωB97M-V": 24.0, "Hartree–Fock": 28.18, "MP2": 23.25, "CCSD(T)": 24.41, "ZBL": 40.02, "Kr–C": 32.93, "Molière": 42.29}, {"distance_Å": 1.5, "r²SCAN": 14.36, "LDA": 12.64, "PBE0": 14.77, "ωB97M-V": 14.96, "Hartree–Fock": 18.5, "MP2": 14.37, "CCSD(T)": 15.33, "ZBL": 28.54, "Kr–C": 22.41, "Molière": 28.15}, {"distance_Å": 1.6, "r²SCAN": 8.164, "LDA": 6.63, "PBE0": 8.591, "ωB97M-V": 8.748, "Hartree–Fock": 12.15, "MP2": 8.246, "CCSD(T)": 9.179, "ZBL": 20.63, "Kr–C": 15.33, "Molière": 18.82}, {"distance_Å": 1.8, "r²SCAN": 1.483, "LDA": 0.331, "PBE0": 1.859, "ωB97M-V": 2.387, "Hartree–Fock": 5.168, "MP2": 2.203, "CCSD(T)": 2.449, "ZBL": 11.16, "Kr–C": 7.269, "Molière": 8.512}, {"distance_Å": 2.0, "r²SCAN": -1.197, "LDA": -2.217, "PBE0": -0.864, "ωB97M-V": -0.332, "Hartree–Fock": 2.091, "MP2": -0.084, "CCSD(T)": -0.228, "ZBL": 6.279, "Kr–C": 3.494, "Molière": 3.897}, {"distance_Å": 2.2, "r²SCAN": -2.047, "LDA": -2.96, "PBE0": -1.749, "ωB97M-V": -1.217, "Hartree–Fock": 0.806, "MP2": -0.647, "CCSD(T)": -1.067, "ZBL": 3.645, "Kr–C": 1.697, "Molière": 1.802}], "closest_approach": {"about": "The turning point of a head-on collision with that energy in the centre-of-mass frame, by interpolating each method's energies.", "values": [{"energy_eV": 1, "distance_Å": {"r²SCAN": 1.825, "LDA": 1.767, "PBE0": 1.845, "ωB97M-V": 1.878, "Hartree–Fock": 2.156, "MP2": 1.875, "CCSD(T)": 1.882, "ZBL": 2.712, "Kr–C": 2.348, "Molière": 2.354}, "formulas'_errors_in_%_of_r²SCAN's_distance": {"ZBL": 48.6, "Kr–C": 28.7, "Molière": 29.0}, "of_the_methods_but_Hartree–Fock": {"spread_in_%_of_r²SCAN's_distance": 6.3, "against_ZBL": "all stop the atoms closer together"}}, {"energy_eV": 3, "distance_Å": {"r²SCAN": 1.736, "LDA": 1.693, "PBE0": 1.75, "ωB97M-V": 1.771, "Hartree–Fock": 1.921, "MP2": 1.76, "CCSD(T)": 1.775, "ZBL": 2.274, "Kr–C": 2.042, "Molière": 2.068}, "formulas'_errors_in_%_of_r²SCAN's_distance": {"ZBL": 31.0, "Kr–C": 17.6, "Molière": 19.1}, "of_the_methods_but_Hartree–Fock": {"spread_in_%_of_r²SCAN's_distance": 4.7, "against_ZBL": "all stop the atoms closer together"}}, {"energy_eV": 10, "distance_Å": {"r²SCAN": 1.566, "LDA": 1.539, "PBE0": 1.573, "ωB97M-V": 1.576, "Hartree–Fock": 1.646, "MP2": 1.567, "CCSD(T)": 1.584, "ZBL": 1.837, "Kr–C": 1.714, "Molière": 1.759}, "formulas'_errors_in_%_of_r²SCAN's_distance": {"ZBL": 17.3, "Kr–C": 9.5, "Molière": 12.3}, "of_the_methods_but_Hartree–Fock": {"spread_in_%_of_r²SCAN's_distance": 2.9, "against_ZBL": "all stop the atoms closer together"}}, {"energy_eV": 30, "distance_Å": {"r²SCAN": 1.347, "LDA": 1.331, "PBE0": 1.35, "ωB97M-V": 1.351, "Hartree–Fock": 1.385, "MP2": 1.345, "CCSD(T)": 1.354, "ZBL": 1.485, "Kr–C": 1.424, "Molière": 1.484}, "formulas'_errors_in_%_of_r²SCAN's_distance": {"ZBL": 10.3, "Kr–C": 5.7, "Molière": 10.2}, "of_the_methods_but_Hartree–Fock": {"spread_in_%_of_r²SCAN's_distance": 1.7, "against_ZBL": "all stop the atoms closer together"}}, {"energy_eV": 100, "distance_Å": {"r²SCAN": 1.077, "LDA": 1.07, "PBE0": 1.077, "ωB97M-V": 1.078, "Hartree–Fock": 1.091, "MP2": 1.075, "CCSD(T)": 1.079, "ZBL": 1.149, "Kr–C": 1.122, "Molière": 1.193}, "formulas'_errors_in_%_of_r²SCAN's_distance": {"ZBL": 6.7, "Kr–C": 4.2, "Molière": 10.8}, "of_the_methods_but_Hartree–Fock": {"spread_in_%_of_r²SCAN's_distance": 0.9, "against_ZBL": "all stop the atoms closer together"}}, {"energy_eV": 300, "distance_Å": {"r²SCAN": 0.837, "LDA": 0.834, "PBE0": 0.837, "ωB97M-V": 0.837, "Hartree–Fock": 0.84, "MP2": 0.837, "CCSD(T)": 0.838, "ZBL": 0.882, "Kr–C": 0.868, "Molière": 0.939}, "formulas'_errors_in_%_of_r²SCAN's_distance": {"ZBL": 5.4, "Kr–C": 3.7, "Molière": 12.2}, "of_the_methods_but_Hartree–Fock": {"spread_in_%_of_r²SCAN's_distance": 0.4, "against_ZBL": "all stop the atoms closer together"}}, {"energy_eV": 1000, "distance_Å": {"r²SCAN": 0.613, "LDA": 0.612, "PBE0": 0.613, "ωB97M-V": 0.614, "Hartree–Fock": 0.614, "MP2": 0.614, "CCSD(T)": 0.614, "ZBL": 0.632, "Kr–C": 0.624, "Molière": 0.679}, "formulas'_errors_in_%_of_r²SCAN's_distance": {"ZBL": 3.0, "Kr–C": 1.7, "Molière": 10.6}, "of_the_methods_but_Hartree–Fock": {"spread_in_%_of_r²SCAN's_distance": 0.2, "against_ZBL": "all stop the atoms closer together"}}, {"energy_eV": 3000, "distance_Å": {"r²SCAN": 0.4401, "LDA": 0.4395, "PBE0": 0.44, "ωB97M-V": 0.4402, "Hartree–Fock": 0.4404, "MP2": 0.4403, "CCSD(T)": 0.4403, "ZBL": 0.4433, "Kr–C": 0.439, "Molière": 0.4675}, "formulas'_errors_in_%_of_r²SCAN's_distance": {"ZBL": 0.7, "Kr–C": -0.2, "Molière": 6.2}, "of_the_methods_but_Hartree–Fock": {"spread_in_%_of_r²SCAN's_distance": 0.2, "against_ZBL": "all stop the atoms closer together"}}]}, "momentum_transfer_cross_section": {"about": "The classical scattering integral of 1 − cos θ over the impact area, at that energy in the centre-of-mass frame, by our own quadrature. A calculated curve counts only where it's positive, so the pair's attraction is left out. The nuclear stopping is the energy that the moving atom loses to one at rest, integrated over the impact area, and so is that area times half its loss in a head-on collision. It's for the elements' mean masses, and leaves out electronic stopping.", "values": [{"energy_eV": 100, "area_Å²": {"r²SCAN": 4.24, "LDA": 4.17, "PBE0": 4.24, "ωB97M-V": 4.24, "MP2": 4.21, "CCSD(T)": 4.25, "ZBL": 4.84, "Kr–C": 4.58, "Molière": 5.11}, "formulas'_errors_in_%_of_r²SCAN's_area": {"ZBL": 14.2, "Kr–C": 8.2, "Molière": 20.5}, "nuclear_stopping": {"Ga on Tc": {"energy_in_the_laboratory_eV": 171, "eV_Å²": {"r²SCAN": 352.0, "ZBL": 403.0}}, "Tc on Ga": {"energy_in_the_laboratory_eV": 240, "eV_Å²": {"r²SCAN": 495.0, "ZBL": 565.0}}}}, {"energy_eV": 300, "area_Å²": {"r²SCAN": 2.64, "LDA": 2.62, "PBE0": 2.64, "ωB97M-V": 2.64, "MP2": 2.63, "CCSD(T)": 2.64, "ZBL": 2.93, "Kr–C": 2.83, "Molière": 3.27}, "formulas'_errors_in_%_of_r²SCAN's_area": {"ZBL": 11.0, "Kr–C": 7.1, "Molière": 23.8}, "nuclear_stopping": {"Ga on Tc": {"energy_in_the_laboratory_eV": 514, "eV_Å²": {"r²SCAN": 658.0, "ZBL": 731.0}}, "Tc on Ga": {"energy_in_the_laboratory_eV": 721, "eV_Å²": {"r²SCAN": 924.0, "ZBL": 1030.0}}}}, {"energy_eV": 1000, "area_Å²": {"r²SCAN": 1.44, "LDA": 1.43, "PBE0": 1.44, "ωB97M-V": 1.44, "MP2": 1.44, "CCSD(T)": 1.44, "ZBL": 1.56, "Kr–C": 1.52, "Molière": 1.8}, "formulas'_errors_in_%_of_r²SCAN's_area": {"ZBL": 8.4, "Kr–C": 5.5, "Molière": 25.1}, "nuclear_stopping": {"Ga on Tc": {"energy_in_the_laboratory_eV": 1712, "eV_Å²": {"r²SCAN": 1200.0, "ZBL": 1300.0}}, "Tc on Ga": {"energy_in_the_laboratory_eV": 2404, "eV_Å²": {"r²SCAN": 1680.0, "ZBL": 1820.0}}}}, {"energy_eV": 3000, "area_Å²": {"r²SCAN": 0.784, "LDA": 0.782, "PBE0": 0.784, "ωB97M-V": 0.784, "MP2": 0.785, "CCSD(T)": 0.785, "ZBL": 0.802, "Kr–C": 0.785, "Molière": 0.916}, "formulas'_errors_in_%_of_r²SCAN's_area": {"ZBL": 2.3, "Kr–C": 0.2, "Molière": 16.8}, "nuclear_stopping": {"Ga on Tc": {"energy_in_the_laboratory_eV": 5136, "eV_Å²": {"r²SCAN": 1960.0, "ZBL": 2000.0}}, "Tc on Ga": {"energy_in_the_laboratory_eV": 7213, "eV_Å²": {"r²SCAN": 2750.0, "ZBL": 2810.0}}}}]}, "electronic_states": {"about": "In r²SCAN. The screening is the energy as a share of the bare nuclei's repulsion. The spin is the excess of electrons with one spin over those with the other, or 2S. Where S² is well over S(S + 1), the determinant mixes several spin states, and its spin needn't be the true ground state's. Other methods' spins are given where their lowest configuration's differs. A dipole is positive if the second atom's end is. The next configuration's energy is over the lowest's, and is given only where one that was run lies within 1 eV. It has to differ in its numbers of σ, π, δ or φ electrons, or of doubly filled orbitals.", "values": [{"distance_Å": 0.3, "screening": 0.132, "electrons": "29 σ, 32 π, 12 δ, 1 φ", "spin": 2, "S²": 2.01, "highest_filled_level_eV": -1.36, "dipole_D": -1.06, "spin_in_other_methods": {"LDA": 0, "PBE0": 0, "ωB97M-V": 0, "Hartree–Fock": 0, "MP2": 0, "CCSD(T)": 0}, "next_configuration_eV": 0.15, "starts_tried": 7}, {"distance_Å": 0.35, "screening": 0.103, "electrons": "30 σ, 32 π, 12 δ", "spin": 0, "S²": 0.0, "highest_filled_level_eV": -4.18, "dipole_D": -2.23, "spin_in_other_methods": {"Hartree–Fock": 2}, "next_configuration_eV": 0.11, "starts_tried": 11}, {"distance_Å": 0.4, "screening": 0.0818, "electrons": "29 σ, 33 π, 12 δ", "spin": 2, "S²": 2.01, "highest_filled_level_eV": -4.8, "dipole_D": 0.05, "next_configuration_eV": 0.22, "starts_tried": 12}, {"distance_Å": 0.45, "screening": 0.066, "electrons": "29 σ, 33 π, 12 δ", "spin": 2, "S²": 2.01, "highest_filled_level_eV": -4.15, "dipole_D": 0.19, "spin_in_other_methods": {"LDA": 0, "ωB97M-V": 0, "MP2": 0, "CCSD(T)": 0}, "next_configuration_eV": 0.17, "starts_tried": 11}, {"distance_Å": 0.5, "screening": 0.0539, "electrons": "30 σ, 32 π, 12 δ", "spin": 0, "S²": 0.0, "highest_filled_level_eV": -3.74, "dipole_D": 6.25, "starts_tried": 11}, {"distance_Å": 0.6, "screening": 0.0339, "electrons": "30 σ, 32 π, 12 δ", "spin": 0, "S²": 0.0, "highest_filled_level_eV": -4.85, "dipole_D": 4.3, "starts_tried": 8}, {"distance_Å": 0.7, "screening": 0.022, "electrons": "30 σ, 32 π, 12 δ", "spin": 0, "S²": 0.0, "highest_filled_level_eV": -4.87, "dipole_D": 4.69, "starts_tried": 11}, {"distance_Å": 0.8, "screening": 0.015, "electrons": "30 σ, 32 π, 12 δ", "spin": 0, "S²": 0.0, "highest_filled_level_eV": -4.94, "dipole_D": 4.96, "starts_tried": 11}, {"distance_Å": 0.9, "screening": 0.0105, "electrons": "30 σ, 32 π, 12 δ", "spin": 0, "S²": 0.0, "highest_filled_level_eV": -5.06, "dipole_D": 4.81, "starts_tried": 11}, {"distance_Å": 1.0, "screening": 0.00736, "electrons": "30 σ, 32 π, 12 δ", "spin": 0, "S²": 0.0, "highest_filled_level_eV": -5.19, "dipole_D": 4.38, "starts_tried": 11}, {"distance_Å": 1.1, "screening": 0.00516, "electrons": "30 σ, 32 π, 12 δ", "spin": 0, "S²": 0.0, "highest_filled_level_eV": -4.53, "dipole_D": 3.87, "starts_tried": 15}, {"distance_Å": 1.2, "screening": 0.00362, "electrons": "30 σ, 32 π, 12 δ", "spin": 0, "S²": 0.0, "highest_filled_level_eV": -3.97, "dipole_D": 3.38, "next_configuration_eV": 0.67, "starts_tried": 15}, {"distance_Å": 1.3, "screening": 0.00252, "electrons": "31 σ, 32 π, 11 δ", "spin": 2, "S²": 2.01, "highest_filled_level_eV": -4.1, "dipole_D": 2.29, "spin_in_other_methods": {"LDA": 0, "PBE0": 0, "ωB97M-V": 0, "MP2": 0, "CCSD(T)": 0}, "next_configuration_eV": 0.28, "starts_tried": 17}, {"distance_Å": 1.4, "screening": 0.0017, "electrons": "31 σ, 32 π, 11 δ", "spin": 2, "S²": 2.01, "highest_filled_level_eV": -3.49, "dipole_D": 2.37, "spin_in_other_methods": {"Hartree–Fock": 4}, "next_configuration_eV": 0.47, "starts_tried": 21}, {"distance_Å": 1.5, "screening": 0.00112, "electrons": "32 σ, 32 π, 10 δ", "spin": 4, "S²": 6.04, "highest_filled_level_eV": -4.0, "dipole_D": 0.07, "spin_in_other_methods": {"LDA": 2, "PBE0": 2, "ωB97M-V": 2, "MP2": 2, "CCSD(T)": 2}, "next_configuration_eV": 0.08, "starts_tried": 19}, {"distance_Å": 1.6, "screening": 0.00068, "electrons": "32 σ, 32 π, 10 δ", "spin": 4, "S²": 6.05, "highest_filled_level_eV": -4.13, "dipole_D": 0.21, "spin_in_other_methods": {"LDA": 2, "ωB97M-V": 2, "MP2": 2}, "next_configuration_eV": 0.24, "starts_tried": 19}, {"distance_Å": 1.8, "screening": 0.000139, "electrons": "32 σ, 32 π, 10 δ", "spin": 4, "S²": 6.08, "highest_filled_level_eV": -4.37, "dipole_D": 0.4, "starts_tried": 21}, {"distance_Å": 2.0, "screening": -0.000125, "electrons": "32 σ, 32 π, 10 δ", "spin": 4, "S²": 6.15, "highest_filled_level_eV": -4.56, "dipole_D": 0.52, "next_configuration_eV": 0.88, "starts_tried": 20}, {"distance_Å": 2.2, "screening": -0.000235, "electrons": "32 σ, 32 π, 10 δ", "spin": 4, "S²": 6.25, "highest_filled_level_eV": -4.38, "dipole_D": 0.59, "next_configuration_eV": 0.47, "starts_tried": 17}]}, "convergence_with_the_basis": [{"distance_Å": 0.45, "r²SCAN_eV": {"double_zeta": 2849.1, "triple_zeta": 2816.1, "quadruple_zeta": 2811.6}, "triple_over_quadruple_in_%": 0.2}, {"distance_Å": 0.8, "r²SCAN_eV": {"double_zeta": 361.8, "triple_zeta": 358.7, "quadruple_zeta": 357.4}, "triple_over_quadruple_in_%": 0.4}, {"distance_Å": 1.3, "r²SCAN_eV": {"double_zeta": 37.54, "triple_zeta": 37.19, "quadruple_zeta": 37.0}, "triple_over_quadruple_in_%": 0.5}, {"distance_Å": 1.8, "r²SCAN_eV": {"double_zeta": 1.478, "triple_zeta": 1.483, "quadruple_zeta": 1.469}, "triple_over_quadruple_in_%": 1.0}], "against_VASP": {"about": "How close VASP's PAW files can come. These are other runs than those above: r²SCAN without spin and with Fermi smearing of 0.3 eV, for the pair and its atoms, so that both codes treat spin and occupations alike. The values are free energies. VASP had its PBE-made files, a cubic box of 11 Å and the stated cutoff. Its error is against PySCF with all electrons, and includes those of its frozen cores, its overlapping spheres, its cutoff and its box, and that of PySCF's basis. The box's reached 3.5% in tests with Cs, at 3 eV. VASP's error is given as a percentage only where the all-electron repulsion is over 3 eV. A null is a run that didn't converge or finish, as VASP's may not where its spheres overlap far.", "values": [{"distance_Å": 1.0, "all_electrons_eV": 138.9, "VASP_eV": {"Ga and Tc at 400 eV": 51.39, "Ga_d and Tc_pv at 400 eV": 126.4, "Ga_sv_GW and Tc_sv_GW at 900 eV": 167.5}, "error_in_%": {"Ga and Tc at 400 eV": -63.0, "Ga_d and Tc_pv at 400 eV": -9.0, "Ga_sv_GW and Tc_sv_GW at 900 eV": 20.6}}, {"distance_Å": 1.1, "all_electrons_eV": 87.71, "VASP_eV": {"Ga and Tc at 400 eV": 36.86, "Ga_d and Tc_pv at 400 eV": 74.72, "Ga_sv_GW and Tc_sv_GW at 900 eV": 97.31}, "error_in_%": {"Ga and Tc at 400 eV": -58.0, "Ga_d and Tc_pv at 400 eV": -14.8, "Ga_sv_GW and Tc_sv_GW at 900 eV": 11.0}}, {"distance_Å": 1.2, "all_electrons_eV": 55.36, "VASP_eV": {"Ga and Tc at 400 eV": 25.84, "Ga_d and Tc_pv at 400 eV": 44.26, "Ga_sv_GW and Tc_sv_GW at 900 eV": 58.32}, "error_in_%": {"Ga and Tc at 400 eV": -53.3, "Ga_d and Tc_pv at 400 eV": -20.1, "Ga_sv_GW and Tc_sv_GW at 900 eV": 5.3}}, {"distance_Å": 1.3, "all_electrons_eV": 34.83, "VASP_eV": {"Ga and Tc at 400 eV": 17.41, "Ga_d and Tc_pv at 400 eV": 26.86, "Ga_sv_GW and Tc_sv_GW at 900 eV": 35.64}, "error_in_%": {"Ga and Tc at 400 eV": -50.0, "Ga_d and Tc_pv at 400 eV": -22.9, "Ga_sv_GW and Tc_sv_GW at 900 eV": 2.3}}, {"distance_Å": 1.4, "all_electrons_eV": 21.42, "VASP_eV": {"Ga and Tc at 400 eV": 11.23, "Ga_d and Tc_pv at 400 eV": 16.65, "Ga_sv_GW and Tc_sv_GW at 900 eV": 21.64}, "error_in_%": {"Ga and Tc at 400 eV": -47.6, "Ga_d and Tc_pv at 400 eV": -22.3, "Ga_sv_GW and Tc_sv_GW at 900 eV": 1.0}}, {"distance_Å": 1.5, "all_electrons_eV": 12.48, "VASP_eV": {"Ga and Tc at 400 eV": 6.764, "Ga_d and Tc_pv at 400 eV": 10.23, "Ga_sv_GW and Tc_sv_GW at 900 eV": 12.58}, "error_in_%": {"Ga and Tc at 400 eV": -45.8, "Ga_d and Tc_pv at 400 eV": -18.0, "Ga_sv_GW and Tc_sv_GW at 900 eV": 0.8}}, {"distance_Å": 1.6, "all_electrons_eV": 6.547, "VASP_eV": {"Ga and Tc at 400 eV": 3.495, "Ga_d and Tc_pv at 400 eV": 5.831, "Ga_sv_GW and Tc_sv_GW at 900 eV": 6.618}, "error_in_%": {"Ga and Tc at 400 eV": -46.6, "Ga_d and Tc_pv at 400 eV": -10.9, "Ga_sv_GW and Tc_sv_GW at 900 eV": 1.1}}, {"distance_Å": 1.8, "all_electrons_eV": 0.208, "VASP_eV": {"Ga and Tc at 400 eV": -0.592, "Ga_d and Tc_pv at 400 eV": 0.359, "Ga_sv_GW and Tc_sv_GW at 900 eV": 0.241}}, {"distance_Å": 2.0, "all_electrons_eV": -2.234, "VASP_eV": {"Ga and Tc at 400 eV": -2.449, "Ga_d and Tc_pv at 400 eV": -2.159, "Ga_sv_GW and Tc_sv_GW at 900 eV": -2.216}}, {"distance_Å": 2.2, "all_electrons_eV": -2.958, "VASP_eV": {"Ga and Tc at 400 eV": -3.016, "Ga_d and Tc_pv at 400 eV": -2.929, "Ga_sv_GW and Tc_sv_GW at 900 eV": -2.942}}]}, "notes_on_the_results": {"doubts": ["r²SCAN's lowest free Tc atom has a hybrid of s and dz², where Hartree–Fock's and CCSD(T)'s is d⁵s². So their curves end in unlike atoms, and r²SCAN's last few eV are less sure, as are the formulas' errors against them."]}, "run_times": ["a free atom's levels in PySCF, in r²SCAN and then Hartree–Fock, to choose its frozen core, 2 runs (1 atoms): 3 to 6 s each on 16 vCPUs (AMD EPYC).", "all-electron runs of a free atom in PySCF: a search of its configurations in r²SCAN, and then LDA, PBE0, ωB97M-V, Hartree–Fock, MP2 and CCSD(T), 2 runs (1 atoms): 21 to 128 s each on 16 vCPUs (AMD EPYC).", "all-electron runs of the pair at each distance in PySCF: a search of its configurations in r²SCAN, and then LDA, PBE0, ωB97M-V, Hartree–Fock, MP2 and CCSD(T) (2 atoms): 4,492 s on 32 vCPUs (Intel Xeon).", "a search of the pair's configurations, in all-electron Hartree–Fock in PySCF (2 atoms): 2,127 s on 16 vCPUs (AMD EPYC).", "all-electron runs of a free atom in PySCF, from each high-spin filling of its s and d orbitals: r²SCAN, LDA, PBE0, ωB97M-V, Hartree–Fock, MP2 and CCSD(T) (1 atoms): 650 s on 16 vCPUs (Intel Xeon).", "all-electron runs of the pair in PySCF, in each method, from its free atoms' Hartree–Fock orbitals (2 atoms): 4,177 s on 16 vCPUs (AMD EPYC).", "all-electron r²SCAN single points without spin in PySCF, of the pair and its atoms (2 atoms): 250 s on 16 vCPUs (Intel Xeon)."]}